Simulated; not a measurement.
{"formula": "NdCuSi", "space_group": "P6_3/mmc", "property": "surface energy and work function", "of": {"face": "(1 0 -1 0)", "termination": "half a plane of Nd, with CuSi at 1.20 Å beneath it as cut"}, "method": {"name": "r²SCAN on a slab", "program": "our DFT code", "known_error": "In our r²SCAN tests, work functions were 0.2 eV too low on average and up to 0.7 (37 faces of 16 crystals), and five elements' mean surface energies within 21% of measurement; compounds' are untested."}, "notes": ["The surface stress is rough: in our test on one face of a metal, it went from 0.8 to 1.9 N/m with the mesh and the thickness.", "The cut leaves half of one plane on each side, and a face that ends in a whole plane can have very different values.", "The cut breaks 17.8 Nd–Cu (3.15 Å), 17.8 Nd–Si (3.15 Å) and 5.9 Cu–Si (2.40 Å) bonds per nm², for the two new faces together.", "The slab is bare and stoichiometric. A learned potential (PET-OMat) chose its cut and starting positions, from which r²SCAN relaxed it. A reconstruction may have been missed, and no other thickness was tried.", "The remaining notes are on the crystal's structure and ground state.", "Nd is calculated as trivalent, with its 4f electrons held in the core, so their moment and levels are left out. Its PAW file is pslibrary's, regenerated with an added f projector that was set by agreement with VASP."], "caution": "The crystal's structure or ground state is in some doubt; see the notes after the results.", "values": {"surface_energy_J_per_m2": 1.67, "work_function_eV": 2.0, "tensile_surface_stress_averaged_over_directions_N_per_m": -0.1, "outer_atoms_move_out_from_slab_middle_A": {"Nd": -0.08}}, "structure": {"cell": {"a": 4.162, "c": 8.121}, "sites": [["Nd", "2a", 0, 0, 0], ["Cu", "2c", "1/3", "2/3", 0.25], ["Si", "2d", "1/3", "2/3", 0.75]], "relaxed_in": "r²SCAN", "starting_structure": "a measured one from the Crystallography Open Database", "slab": {"atoms": 24, "thickness_A": 14.4, "surface_cell": {"a": 4.16, "b": 8.12, "gamma": 90.0}}}, "ground_state": {"method": "r²SCAN", "program": "our DFT code", "energy_above_hull_meV_per_atom": 0, "magnetic_order_without_4f_moments": "none"}, "notes_on_the_results": {"notes": ["Another cut of this face gives 1.78 J/m², as the mean of its two sides.", "The remaining notes are on the crystal's structure and ground state.", "Learned potentials relaxed some other structures of this formula and put them higher, and DFT didn't calculate them, so one may still be lower."]}, "run_times": {"this_property": ["The learned potential PET-OMat, first guess at the structure, which DFT may not use (6 atoms): 10 s on 4 vCPUs (AMD EPYC).", "The learned potential PET-OMat, screening and relaxations of candidate slabs, 3 runs (at most 112 atoms): from 55 s (1 face) to 3.5 min (13 faces) on 16 vCPUs (AMD EPYC), summing to 5.3 min.", "Our DFT code, r²SCAN relaxation in a fixed cell, 5 runs (cell with vacuum): from 19 s (12 atoms, 81 k-points, 6 steps) to 52 s (24 atoms, 45 k-points, 7 steps) on 16 vCPUs, summing to 3.2 min.", "Our DFT code, r²SCAN single point, 5 runs: from 25 s (12 atoms, 832 k-points) to 70 s (24 atoms, 91 k-points, cell with vacuum) on 16 vCPUs (AMD EPYC), summing to 3.4 min.", "Our DFT code, r²SCAN single point, 4 runs: from 11 s (6 atoms, 1,352 k-points) to 61 s (6 atoms, 1,625 k-points) on 4 vCPUs (AMD EPYC), summing to 2.4 min.", "Together these used 3.4 vCPU-hours.", "These runs were for 5 cuts of its faces together."]}}